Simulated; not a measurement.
{"formula": "SrPdP2O7", "space_group": "Imma", "property": "Seebeck coefficient against doping and temperature", "of": {"carriers": "holes"}, "method": {"name": "Boltzmann equation at a constant relaxation time, on r²SCAN's bands with spin–orbit coupling", "program": "The DFT code and BoltzTraP2 26.3.1", "known_error": "In our tests on 18 doped crystals with gaps under 1 eV in r²SCAN, it missed 76 measured coefficients by 24 μV/K in the median, and nine in ten by under 100."}, "notes": ["BoltzTraP2 interpolated the bands from 351 k-points that symmetry leaves distinct, and misses further points near the edges by about 1 meV.", "Each mass is that of one parabolic band with as many holes and the same conductivity or Seebeck coefficient. Those are of the holes alone, and count the undoped crystal's own among them.", "While one sign of carrier conducts, the coefficient depends on how the relaxation time changes with energy, and not on its length. The second set of values has scattering in proportion to the density of states, which in doped crystals missed measurements by more, nearly always falling short, and sometimes had the wrong sign.", "The highest power factor is sought among the dopings of 10¹⁷ to 10²¹ per cm³ that give the coefficient the carriers' own sign, and leave the Fermi level within 0.5 eV of the gap.", "Doping only moves the Fermi level in the static crystal's bands, which is crude at 10²¹ per cm³. Phonon drag and polarons are left out, and whether the crystal can be so doped or so heated isn't calculated."], "caution": "Some of these results are doubtful; see the notes after them.", "structure": {"cell": {"a": 5.973, "b": 13.434, "c": 7.449}, "sites": [["Sr", "4a", 0, 0, 0], ["Pd", "4c", 0.25, 0.25, 0.25], ["P", "8h", 0, 0.1437, 0.553], ["O", "4e", 0, 0.25, 0.6533], ["O", "8h", 0, 0.0629, 0.6891], ["O", "16j", 0.2147, 0.1416, 0.4372]], "relaxed_in": "r²SCAN", "starting_structure": "a calculated one from the Alexandria database"}, "values": {"net_doping_per_cm3": [1e+18, 1e+19, 1e+20, 1e+21], "seebeck_coefficient_microvolt_per_K": {"300 K": [666, 468, 267, 52], "600 K": [694, 498, 298, 84], "900 K": [523, 498, 315, 103]}, "seebeck_coefficient_with_scattering_by_density_of_states_microvolt_per_K": {"300 K": [705, 506, 306, 81], "600 K": [734, 537, 336, 116], "900 K": [617, 542, 352, 134]}, "seebeck_coefficient_by_axis_microvolt_per_K": {"a": {"300 K": [667, 468, 267, 52], "600 K": [695, 499, 298, 84], "900 K": [548, 501, 315, 103]}, "b": {"300 K": [583, 384, 180, -61], "600 K": [522, 409, 207, -40], "900 K": [-467, 18, 214, -22]}, "c": {"300 K": [593, 394, 190, -47], "600 K": [-242, 400, 215, -22], "900 K": [-628, -592, 142, -4]}}, "conductivity_over_relaxation_time_1e18_per_ohm_m_s": {"300 K": [0.028, 0.28, 2.8, 27], "600 K": [0.028, 0.28, 2.7, 26], "900 K": [0.11, 0.3, 2.7, 26]}, "conductivity_over_relaxation_time_by_axis_1e18_per_ohm_m_s": {"a": {"300 K": [0.084, 0.84, 8.4, 81], "600 K": [0.083, 0.82, 8.2, 79], "900 K": [0.32, 0.89, 8.0, 77]}, "b": {"300 K": [0.00018, 0.0018, 0.016, 0.029], "600 K": [9.2e-05, 0.00086, 0.0079, 0.024], "900 K": [0.0011, 0.0009, 0.0051, 0.019]}, "c": {"300 K": [7.8e-05, 0.00078, 0.007, 0.016], "600 K": [8.3e-05, 0.00041, 0.0038, 0.013], "900 K": [0.006, 0.0023, 0.0027, 0.011]}}, "undoped_seebeck_coefficient_microvolt_per_K": {"600 K": 692, "900 K": 511}, "undoped_seebeck_coefficient_with_scattering_by_density_of_states_microvolt_per_K": {"600 K": 862, "900 K": 624}, "undoped_seebeck_coefficient_by_axis_microvolt_per_K": {"a": {"600 K": 761, "900 K": 544}, "b": {"600 K": -640, "900 K": -507}, "c": {"600 K": -882, "900 K": -620}}, "undoped_conductivity_over_relaxation_time_1e18_per_ohm_m_s": {"600 K": 0.0034, "900 K": 0.094}, "undoped_conductivity_over_relaxation_time_by_axis_1e18_per_ohm_m_s": {"a": {"600 K": 0.0098, "900 K": 0.27}, "b": {"600 K": 5e-05, "900 K": 0.0012}, "c": {"600 K": 0.00039, "900 K": 0.0069}}, "undoped_carriers_of_each_sign_per_cm3": {"600 K": 1.1e+17, "900 K": 3.2e+18}, "fermi_level_below_the_valence_band_top_eV": {"300 K": [-0.15, -0.09, -0.03, 0.09], "600 K": [-0.33, -0.21, -0.09, 0.09], "900 K": [-0.42, -0.33, -0.16, 0.09]}, "conductivity_mass_in_electron_masses": {"300 K": [1.0, 1.0, 1.0, 1.0], "600 K": [1.0, 1.0, 1.0, 1.1], "900 K": [1.1, 1.1, 1.1, 1.1]}, "seebeck_mass_in_electron_masses": {"300 K": [3.8, 3.8, 3.6, 1.7], "600 K": [2.4, 2.4, 2.3, 1.5], "900 K": [1.8, 1.8, 1.8, 1.2]}, "highest_power_factor_over_relaxation_time_1e10_W_per_m_K2_s": {"300 K": 24, "600 K": 33, "900 K": 39}, "doping_at_that_power_factor_per_cm3": {"300 K": 3e+20, "600 K": 3e+20, "900 K": 4e+20}, "seebeck_coefficient_at_that_power_factor_microvolt_per_K": {"300 K": 184, "600 K": 188, "900 K": 188}, "gap_of_these_bands_eV": 0.93}, "ground_state": {"method": "r²SCAN", "program": "dft", "energy_above_hull_meV_per_atom": 0, "magnetic_order": "none"}, "notes_on_the_results": {"notes": ["The undoped crystal's own electrons and holes change the coefficient by 10 μV/K or more up to 10¹⁹ per cm³ at 900 K, and the second set's often at heavier doping and lower temperature too. Those values hang on the gap, and on giving electrons and holes the same relaxation time. r²SCAN usually makes a gap too narrow. HSE06 gives these bands a gap of 2.55 eV.", "The bands have a gap of 0.93 eV, against a gap of 0.93 eV without spin–orbit coupling.", "Within 0.3 eV of their top, the valence bands have maxima at the zone-boundary point k = (0, 1, 0) (one valley). Here k is in the reciprocal axes of the conventional cell. Valleys with a barrier of under 15 meV between them count as one.", "The undoped values hang on the gap, and the coefficient above all on the assumption that electrons and holes have the same relaxation time. At 300 K the gap is too wide for the sums to give them.", "The values without an axis are for grains of all orientations side by side. It can conduct under 5% as well along b and along c as it does at best, so the coefficient there is of little use, and a few carriers of the other sign can set it.", "The remaining notes are on the crystal's structure and ground state.", "In our tests on compounds of Rh, Ir, Pd, Pt or Au with oxygen or a halogen, so narrow a gap in r²SCAN was typically 45 to 65% narrower than HSE06's, which may itself be too wide."]}, "run_times": {"this_property": ["r²SCAN+SOC single point with band energies, 3 runs (22 atoms, 72 k-points): from 30 s (bands at 100 k-points) to 3.1 min (bands at 249 k-points) on 16 vCPUs, summing to 4.2 min.", "BoltzTraP2, band interpolation and Boltzmann transport (22 atoms, 4 bands, 351 irreducible k-points): 3 s on 4 vCPUs (Intel Xeon).", "BoltzTraP2, band interpolation and search for valleys (22 atoms, 4 bands, 351 irreducible k-points): 3 s on 4 vCPUs (Intel Xeon).", "Together these used 67 vCPU-minutes."]}}